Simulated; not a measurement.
{"formula": "LaRh4Se8", "space_group": "R-3m", "property": "electric field gradients and quadrupole couplings", "method": {"name": "r²SCAN", "program": "dft", "known_error": "In our tests on 74 crystals, 83 quadrupole couplings of various elements lay typically 10% from the measured ones, and within 25% four times in five, though small ones can be far off."}, "notes": ["The gradients are for atoms at rest. Vzz is the tensor's principal value of largest size. A coupling is the size of eQVzz/h, for the isotope's tabulated quadrupole moment Q (Stone, IAEA, INDC(NDS)-0833, 2021). A site's number counts its element's sites in the structure's order."], "caution": "The crystal's structure or ground state is in some doubt; see the notes after the results.", "values": {"sites": {"La": {"Vzz_1e21_V_per_m2": 0.35, "asymmetry": 0.0, "Vzz_axis": "along c", "isotope": "139La", "quadrupole_coupling_size_MHz": 1.73, "highest_NQR_line_MHz": 0.371}, "Rh1": {"Vzz_1e21_V_per_m2": 3.8, "asymmetry": 0.0}, "Rh2": {"Vzz_1e21_V_per_m2": 5.5, "asymmetry": 0.37}, "Se1": {"Vzz_1e21_V_per_m2": -3.51, "asymmetry": 0.0}, "Se2": {"Vzz_1e21_V_per_m2": -5.57, "asymmetry": 0.35}}}, "structure": {"cell": {"a": 7.51, "c": 18.878}, "sites": [["La", "3a", 0, 0, 0], ["Rh", "3b", 0, 0, 0.5], ["Rh", "9d", 0.5, 0, 0.5], ["Se", "6c", 0, 0, 0.2347], ["Se", "18h", 0.163, 0.837, 0.5662]], "relaxed_in": "r²SCAN", "starting_structure": "a calculated one from the Alexandria database"}, "ground_state": {"method": "r²SCAN", "program": "dft", "energy_above_hull_meV_per_atom": 89, "magnetic_order": "none", "kind_of_order_is_decided_in_this_method": false}, "notes_on_the_results": {"notes": ["At Rh1, Rh2, Se1 and Se2, a coarser mesh of k-points may change the gradient by up to a quarter, or by 0.04 × 10²¹ V/m² where it is small.", "The remaining notes are on the crystal's structure and ground state.", "The magnetic order is undecided, since the lowest states are too close to rank with confidence.", "The ground state's Fermi level lies about 0.1 eV below a gap of about 0.9 eV, with 1 hole between them for every 13 atoms."]}, "run_times": {"this_property": ["r²SCAN single point with electric field gradients (13 atoms, 9×9×9 k-mesh): 14 s on 16 vCPUs (Intel Xeon).", "r²SCAN single point with electric field gradients (13 atoms, 7×7×7 k-mesh): 26 s on 4 vCPUs (Intel Xeon).", "Together these used 5.5 vCPU-minutes."]}}